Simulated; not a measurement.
{"formula": "Tl4HgBr6", "space_group": "P4/mnc", "property": "Bader charges", "method": {"name": "r²SCAN+rVV10, with Bader's analysis of the density", "program": "our DFT code", "known_error": "In our tests on over 100 crystals, our DFT code's and VASP's mean charges of an element differed by 0.01 e in the median, and by about 0.3 e at most, in perchlorates, where our DFT code's match a calculation with all the electrons."}, "notes": ["Sites are numbered by element in the order of the structure's list, and are given only where an element's atoms differ by 0.05 e or more.", "A Bader charge is not an oxidation state: in a salt it's usually smaller, and in an alloy it also counts how the atoms share the space.", "Our own script averages the atoms' charges, and gives any maximum of the density on a bond between two like atoms of a non-metal or metalloid to those atoms.", "The values leave out spin–orbit coupling.", "The remaining notes are on the crystal's structure and ground state.", "Without spin–orbit coupling, the gap in r²SCAN+rVV10 of a halide of Tl or Pb is typically about 10% too narrow."], "values": {"mean_charges_e": {"Tl": 0.68, "Hg": 0.7, "Br": -0.57}, "charges_of_unlike_sites_e": {"Br1": -0.44, "Br2": -0.64}, "mean_basin_volumes_Å3": {"Tl": 29.3, "Hg": 21.5, "Br": 33.7}}, "structure": {"cell": {"a": 8.805, "c": 8.795}, "sites": [["Tl", "8g", 0.1457, 0.6457, 0.25], ["Hg", "2a", 0, 0, 0], ["Br", "4e", 0, 0, 0.2899], ["Br", "8h", 0.1443, 0.3199, 0]], "relaxed_in": "r²SCAN+rVV10", "starting_structure": "a measured one from the Crystallography Open Database"}, "ground_state": {"method": "r²SCAN+rVV10", "program": "our DFT code", "energy_above_hull_meV_per_atom": 0, "magnetic_order": "none"}, "run_times": {"this_property": ["Our DFT code, r²SCAN+rVV10 single point with Bader charges (22 atoms, 54 k-points): 40 s on 4 vCPUs (AMD EPYC)."]}}